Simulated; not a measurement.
{"formula": "C10H12La2O16", "space_group": "P2_1/c", "property": "point defect", "of": {"defect": "C vacancy", "site": ["C", "4e", 0.0963, 0.5221, 0.4962]}, "method": {"name": "r²SCAN+rVV10 supercell at one k-point, searched from several starting structures in PBEsol, corrected for its size, and set against HSE06's band edges", "program": "VASP 6.6.1, with our DFT code for the band edges and the permittivity, and pydefect 0.10.1 for the correction"}, "notes": ["Only the nearest neighbours are listed, so longer bonds may be left out.", "The remaining notes are on the crystal's structure and ground state.", "The gap in r²SCAN+rVV10 is typically 20 to 30% too narrow, by our tests."], "caution": "Some of these results are doubtful; see the notes after them.", "values": {"stable_charges": null, "transition_levels": null, "formation_energy_with_fermi_level_at_valence_band_top_eV": null, "formation_energy_with_fermi_level_in_mid_gap_eV": null}, "structure": {"cell": {"a": 6.924, "b": 17.333, "c": 6.827, "beta": 104.97}, "sites": [["La", "4e", 0.2351, 0.0817, 0.4212], ["H", "4e", -0.0012, 0.1904, 0.8073], ["H", "4e", 0.0622, 0.6998, 0.4581], ["H", "4e", 0.2951, 0.7168, 0.0109], ["H", "4e", 0.3613, 0.0982, 0.9194], ["H", "4e", 0.332, 0.6794, 0.2581], ["H", "4e", 0.4795, 0.5499, 0.6558], ["C", "4e", 0.0237, 0.2258, 0.9455], ["C", "4e", 0.0963, 0.5221, 0.4962], ["C", "4e", 0.2449, 0.2232, 0.0528], ["C", "4e", 0.2342, 0.5966, 0.0219], ["C", "4e", 0.2334, 0.6772, 0.1048], ["O", "4e", 0.0328, 0.6964, 0.1002], ["O", "4e", 0.0703, 0.5649, 0.9361], ["O", "4e", 0.083, 0.5703, 0.3577], ["O", "4e", 0.2519, 0.506, 0.6318], ["O", "4e", 0.309, 0.1588, 0.1301], ["O", "4e", 0.3471, 0.2173, 0.555], ["O", "4e", 0.3862, 0.0731, 0.8007], ["O", "4e", 0.3986, 0.5628, 0.0399]], "relaxed_in": "r²SCAN+rVV10", "starting_structure": "a measured one from the Crystallography Open Database"}, "ground_state": {"method": "r²SCAN+rVV10", "program": "our DFT code", "energy_above_hull_meV_per_atom": 126, "magnetic_order": "none"}, "notes_on_the_results": {"notes": ["Charges from +2 to −2 were calculated, in a supercell of 240 atoms whose images lie 10.9 Å apart. There, at one mean-value k-point, away from Γ, VASP relaxed 17 defect structures with PBEsol, and then, with r²SCAN+rVV10, the best at each charge that the defect held. A relaxation stops, often at its first step in the second functional, once it is predicted to gain under 4 meV more in the first or 8 meV in the second, and that gain is counted. One that runs out of steps may have up to 50 meV left. The size correction (after Kumagai and Oba) uses a static permittivity of 5.5 to 6.7 by axis. Of two sites it is on the one that is lowest at a charge of 0, by 0.51 eV in PBEsol. Its other charges were started only there, and on another site its levels may differ. Of the five sites that C has, only three were calculated.", "The band edges are HSE06's, by our DFT code, 5.5 eV apart. Aligned by the mean electrostatic potential, HSE06's valence-band top lies 0.80 eV below r²SCAN+rVV10's, and its conduction-band bottom 0.58 eV above r²SCAN+rVV10's, whose gap is 4.16 eV with the supercell's settings. Unless it is said below, a deep level stays put while those edges move, so its depth changes by that edge's shift.", "The defect's levels aren't settled, since at a charge of +2, −1 and −2 a run didn't finish or didn't settle.", "The study goes on without counting those runs of the defect, so none of the numbers below is settled. That leaves no calculated state at a charge of +2 and −2, though one there may be stable. It may lie far lower, so any formation energy below may be far too high, and any charge beyond those that were calculated is a guess. As the Fermi level rises through the gap, the defect's charge goes from +1 to 0, then −1. (+1/0) lies 1.32 eV above the valence-band top and 4.21 eV below the conduction-band bottom. (0/−1) lies 3.23 eV above the valence-band top and 2.31 eV below the conduction-band bottom.", "At a charge of 0, one O atom nearby moves 1.2 Å, into the empty site, and then has 1 C at 1.37 Å and 1 O at 1.46 Å. At a charge of −1, with one unpaired electron and 80% of the atoms' spin on one O, its 2 nearest O (at first 1.25 Å away) move by up to 0.4 Å outwards and 0.5 Å inwards, and one C and one O have formed a bond of 1.29 Å. At a charge of +1, with one unpaired electron and 91% of the atoms' spin on two O, one O atom nearby moves 1.1 Å, into the empty site, and then has 1 O at 1.32 Å and 1 C at 1.52 Å.", "Formation energy, not settled: 3.03 eV with the Fermi level in mid-gap (1.71 eV at the valence-band top and 0.72 eV at the conduction-band bottom), with a chemical potential, counted from the element at 0 K, of 0.00 eV for C, in equilibrium with elemental C, solid CO₂ from the Materials Project and solid H₂O from the Materials Project. By these energies the crystal can't form from H₂ and O₂ at 1000 K and 1 bar (−0.71 eV for H and −1.10 eV for O), so, of the growths that its competing phases allow, the one that needs the least of those gases is taken, whether or not it is the best. These energies put the crystal 126 meV per atom above its competing phases of other formulas, so it is taken as level with them, which narrows the chemical potentials' range or fixes them.", "At a charge of −1 the defect can capture a hole from the valence-band top, which frees 3.23 eV. Its luminescence isn't settled, since its levels aren't, so these numbers are only for information. The atoms then move, by 5.0 amu^½ Å in mass-weighted distance, and give 2.88 eV to phonons, so the emission peaks at 0.34 eV. Of that relaxation, 0.22 eV is the correction for the cell's size, mostly for the ions' polarisation beyond it. The motion and its forces are only those within the cell. By the forces that set off that motion, the phonons' mean energy is 35 meV, and so the Huang–Rhys factor is 82. That makes the band 0.75 eV wide at half its height in the cold, and 0.97 eV at 300 K. The two states' parabolas cross 0.01 eV up, which is the classical barrier to capture without light. Any error in HSE06's gap passes into these energies.", "At a charge of +2, −1 and −2 at least one starting structure didn't settle, or rearranged the whole cell, and is left out. It didn't settle on every site, so a lower one may have been missed."], "on_the_method": {"known_error": "This sort of defect wasn't checked systematically, but donors' levels deeper than 0.1 eV were 0.4 eV from measured ones on average, and anion vacancies' 0.6 eV; formation energies were 0.5 eV off for Schottky and Frenkel pairs, nearly all in halides, and a like calculation of neutral oxygen vacancies was 0.8 eV off."}}, "run_times": {"this_property": ["Our DFT code, r²SCAN single point, 2 runs (80 atoms): 10 s (12 k-points) and 21 s (60 k-points) on 16 vCPUs (AMD EPYC).", "Our DFT code, r²SCAN single point with band energies, 3 runs (80 atoms): from 16 s (12 k-points, bands at 12 k-points) to 27 s (12 k-points, bands at 42 k-points) on 16 vCPUs (AMD EPYC), summing to 61 s.", "Our DFT code, HSE06 single point with band energies (80 atoms, 10 k-points, bands at 1 k-point): 4.2 min on 32 vCPUs (AMD EPYC).", "Our DFT code, r²SCAN DFPT Γ-point phonons, permittivity and Born charges with their ground state (80 atoms, 12 k-points, further k-points of its own for the field's response): 5.2 min on 16 vCPUs (AMD EPYC).", "pydefect, finite-size charge corrections, 7 runs: 3 to 5 s each on 4 vCPUs, summing to 28 s.", "Its runs, timed or not, include those on the perfect crystal, and any on an element, but not those behind its hull of competing phases."]}}